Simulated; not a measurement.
{"formula": "NbSe2Br2", "space_group": "P-1", "property": "Seebeck coefficient against doping and temperature", "of": {"carriers": "electrons"}, "method": {"name": "Boltzmann equation at a constant relaxation time, on HSE06's bands with spin–orbit coupling, as our own script fitted them to its levels and r²SCAN's", "program": "The DFT code and BoltzTraP2 26.3.1", "known_error": "In our only tests with gaps over 1 eV in r²SCAN, on three oxides and TiCoSb, whose gaps reach 2.2 eV, it fell short of all 14 measured coefficients, typically by a third."}, "notes": ["BoltzTraP2 interpolated the bands from 443 k-points that symmetry leaves distinct, and misses further points near the edges by about 1 meV.", "Each mass is that of one parabolic band with as many electrons and the same conductivity or Seebeck coefficient.", "The values without an axis are for grains of all orientations side by side. In so low a symmetry the axes are the conductivity's principal ones, which are found anew at each doping and temperature.", "While one sign of carrier conducts, the coefficient depends on how the relaxation time changes with energy, and not on its length. The second set of values has scattering in proportion to the density of states, which in doped crystals missed measurements by more, nearly always falling short, and sometimes had the wrong sign.", "The highest power factor is sought among the dopings of 10¹⁷ to 10²¹ per cm³ that give the coefficient the carriers' own sign, and leave the Fermi level within 0.5 eV of the gap.", "Doping only moves the Fermi level in the static crystal's bands, which is crude at 10²¹ per cm³. Phonon drag and polarons are left out, and whether the crystal can be so doped or so heated isn't calculated.", "The remaining notes are on the crystal's structure and ground state.", "The gap in r²SCAN+rVV10 is typically 20 to 30% too narrow, by our tests."], "caution": "Some of these results are doubtful; see the notes after them.", "structure": {"cell": {"a": 6.684, "b": 6.734, "c": 7.418, "alpha": 67.68, "beta": 67.97, "gamma": 60.3}, "sites": [["Nb", "2i", 0.1241, 0.2495, 0.0005], ["Se", "2i", 0.079, 0.5919, 0.6727], ["Se", "2i", 0.2573, 0.4612, 0.1351], ["Br", "2i", 0.1708, 0.9787, 0.7713], ["Br", "2i", 0.4175, 0.8503, 0.2292]], "relaxed_in": "r²SCAN+rVV10", "starting_structure": "a measured one from the Crystallography Open Database"}, "values": {"net_doping_per_cm3": [1e+18, 1e+19, 1e+20, 1e+21], "seebeck_coefficient_microvolt_per_K": {"300 K": [-610, -412, -220, -73], "600 K": [-695, -497, -301, -120], "900 K": [-734, -536, -338, -143]}, "seebeck_coefficient_with_scattering_by_density_of_states_microvolt_per_K": {"300 K": [-556, -359, -172, -38], "600 K": [-646, -448, -253, -85], "900 K": [-695, -496, -300, -115]}, "seebeck_coefficient_by_axis_microvolt_per_K": {"best conducting": {"300 K": [-612, -414, -222, -75], "600 K": [-698, -500, -304, -123], "900 K": [-737, -538, -341, -146]}, "second": {"300 K": [-602, -404, -211, -53], "600 K": [-674, -476, -280, -103], "900 K": [-715, -516, -319, -132]}, "third": {"300 K": [-606, -409, -222, -82], "600 K": [-705, -507, -311, -116], "900 K": [-738, -539, -341, -137]}}, "conductivity_over_relaxation_time_1e18_per_ohm_m_s": {"300 K": [0.022, 0.22, 2.1, 17], "600 K": [0.018, 0.18, 1.8, 15], "900 K": [0.015, 0.15, 1.5, 13]}, "conductivity_over_relaxation_time_by_axis_1e18_per_ohm_m_s": {"best conducting": {"300 K": [0.048, 0.48, 4.7, 39], "600 K": [0.041, 0.41, 4.1, 35], "900 K": [0.035, 0.35, 3.5, 31]}, "second": {"300 K": [0.011, 0.11, 1.1, 7.2], "600 K": [0.0083, 0.083, 0.8, 6.1], "900 K": [0.0064, 0.064, 0.62, 5.1]}, "third": {"300 K": [0.006, 0.059, 0.56, 5.0], "600 K": [0.0052, 0.052, 0.51, 4.6], "900 K": [0.0046, 0.046, 0.45, 3.9]}}, "undoped_seebeck_coefficient_microvolt_per_K": {"900 K": -288}, "undoped_seebeck_coefficient_with_scattering_by_density_of_states_microvolt_per_K": {"900 K": -372}, "undoped_seebeck_coefficient_by_axis_microvolt_per_K": {"best conducting": {"900 K": -974}, "second": {"900 K": 608}, "third": {"900 K": 142}}, "undoped_conductivity_over_relaxation_time_1e18_per_ohm_m_s": {"900 K": 0.00012}, "undoped_conductivity_over_relaxation_time_by_axis_1e18_per_ohm_m_s": {"best conducting": {"900 K": 0.00019}, "second": {"900 K": 0.00012}, "third": {"900 K": 6.1e-05}}, "undoped_carriers_of_each_sign_per_cm3": {"900 K": 4900000000000000.0}, "fermi_level_above_the_conduction_band_bottom_eV": {"300 K": [-0.12, -0.06, 0.01, 0.12], "600 K": [-0.3, -0.18, -0.06, 0.1], "900 K": [-0.5, -0.32, -0.14, 0.08]}, "conductivity_mass_in_electron_masses": {"300 K": [1.3, 1.3, 1.3, 1.7], "600 K": [1.5, 1.5, 1.6, 1.8], "900 K": [1.8, 1.8, 1.8, 2.1]}, "seebeck_mass_in_electron_masses": {"300 K": [2.5, 2.5, 2.5, 2.5], "600 K": [2.4, 2.4, 2.4, 2.2], "900 K": [2.1, 2.1, 2.1, 1.9]}, "highest_power_factor_over_relaxation_time_1e10_W_per_m_K2_s": {"300 K": 12, "600 K": 24, "900 K": 29}, "doping_at_that_power_factor_per_cm3": {"300 K": 3e+20, "600 K": 5e+20, "900 K": 6e+20}, "seebeck_coefficient_at_that_power_factor_microvolt_per_K": {"300 K": -150, "600 K": -165, "900 K": -182}, "gap_of_these_bands_eV": 1.84}, "ground_state": {"method": "r²SCAN+rVV10", "program": "dft", "energy_above_hull_meV_per_atom": 0, "magnetic_order": "none"}, "notes_on_the_results": {"notes": ["The bands are r²SCAN's, corrected by a fit to HSE06's own levels at 44 k-points. Near the edges the fit misses a point that is left out of it by about 2 meV, on average.", "The bands have a gap of 1.84 eV, against a gap of 1.19 eV in r²SCAN with spin–orbit coupling.", "Within 0.3 eV of their bottom, the conduction bands have minima at a point near k = (0.07, 0.54, 0.28) (2 valleys). Here k is in the reciprocal axes of the conventional cell. Valleys with a barrier of under 15 meV between them count as one.", "The undoped values hang on the gap, and the coefficient above all on the assumption that electrons and holes have the same relaxation time. At 900 K they hold only for a perfect crystal, since a real one's defects can outnumber so few carriers. At 900 K the coefficient can be tens of μV/K off, since the sums count no state over 18 kT from the Fermi level. At 300 and 600 K the gap is too wide for the sums to give them."]}, "run_times": {"this_property": ["r²SCAN single point (10 atoms, 48 k-points): 10 s on 4 vCPUs (AMD EPYC).", "r²SCAN single point (10 atoms, 168 k-points): 14 s on 16 vCPUs (AMD EPYC).", "r²SCAN single point with band energies (10 atoms, 48 k-points, bands at 156 k-points): 11 s on 16 vCPUs (AMD EPYC).", "r²SCAN single point with band energies, 3 runs (10 atoms, 48 k-points): from 17 s (bands at 30 k-points) to 19 s (bands at 45 k-points) on 4 vCPUs (AMD EPYC), summing to 55 s.", "r²SCAN+SOC single point with band energies, 8 runs (10 atoms, 48 k-points): from 10 s (bands at 20 k-points) to 40 s (bands at 101 k-points) on 16 vCPUs, summing to 3.3 min.", "Gaussian-process model of a hybrid's correction to the bands, 3 runs: 2 to 3 s each on 4 vCPUs (AMD EPYC), summing to 8 s.", "HSE06+SOC single point with band energies, 3 runs (10 atoms, 3×3×3 k-mesh, light settings): from 87 s (bands at 9 k-points) to 2.1 min (bands at 12 k-points) on 16 vCPUs, summing to 5.4 min.", "BoltzTraP2, band interpolation and Boltzmann transport (10 atoms, 8 bands, 443 irreducible k-points): 12 s on 4 vCPUs (AMD EPYC).", "BoltzTraP2, band interpolation and search for valleys (10 atoms, 8 bands, 443 irreducible k-points): 8 s on 4 vCPUs (AMD EPYC).", "Together these used 2.5 vCPU-hours."]}}